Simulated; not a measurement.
{"material": "amorphous Y₀.₉Hf₀.₁O₁.₁₃N₀.₂₈ on GaN", "family": "amorphous insulators on GaN and silicon carbide", "design": {"channel": "GaN", "host": "Y", "guest": "Hf", "share": 0.1, "nitrogen": 0.2}, "what": "one periodic stack of amorphous Y₀.₉Hf₀.₁O₁.₁₃N₀.₂₈ and GaN(0001), with two interfaces", "formula": "Ga120Hf4Y40H18N134O56", "method": "Quenched from the melt with the learned potential PET-MAD, and partly relaxed in r²SCAN with the channel's inner planes held. The barriers use this stack's line-up, HSE06 edges for the channel, and dielectric-dependent PBE0 edges for the vibrating glass. The channel is two mirrored halves, whose backs are capped with hydrogen and face each other across a gap.", "check_against_measurements": {"summary": "Barriers for holes were compared with 18 photoemission values from three groups, mostly of simple oxides on GaN. A change of insulator within one group's values was 0.63 eV off, against 1.03 eV for predicting no change, but among the metal oxides alone it was hardly better than predicting no change. Barriers for electrons failed the same check (1.6 eV off, no better than no change), and oxynitrides, the interface's own dipole and the other properties are unchecked.", "properties": {"barrier for holes": {"bar": "missed, with an error in a change of 0.63 eV, where 0.5 was allowed and predicting no change gives 1.03", "least_change_taken_as_resolved": "0.65 eV"}}, "failed": {"barrier for electrons": "an error in a change of 1.63 eV, against a bar of 0.50 and 1.60 for predicting no change"}}, "known_limit": "Against 12 measured cases on GaN and SiC, ten of this method's conduction edges were within about 0.8 eV, as often high as low. MgO's was about 3 eV too low, and that of an oxide of Al and Ti 1.5 eV too high. So a change in the barrier for electrons between insulators was no better than predicting none.", "caveats": ["By our own rule, a cell is partly crystallised if its cations' strongest Bragg peak is over half a perfect crystal's. Glassy ones have 0.15 to 0.4 of it, and some lie between.", "The hybrid's gaps of these glasses can miss those of real films by about 2 eV either way. Silica's is 9.9 eV against a measured 8.9 (Afanas'ev and Stesmans, 2000), and MgO's barriers on GaN are 2.3 eV for holes and 0.1 for electrons, against a measured 1.2 and 2.8 (Supardan and colleagues, 2019)."], "quench_ps": 13.8, "partly_crystallised": false, "strongest_bragg_peak_of_the_cations": 0.285, "barriers_ev": {"electrons": 1.743, "holes": -0.941}, "r2scan_gap_at_one_k_point_ev": 0.453, "largest_force_left_ev_angstrom": 0.083, "structure_from_learned_potential": {"lattice_angstrom": [[9.567, 5.524, 0.0], [-9.567, 5.524, 0.0], [0.0, 0.0, 47.856]], "sites_fractional": [["Ga", 0.0054, 0.5026, 0.5882], ["Ga", 0.1614, 0.832, 0.5864], ["Ga", 0.003, 0.0016, 0.5882], ["Ga", 0.17, 0.3358, 0.5784], ["Ga", 0.335, 0.6751, 0.5875], ["Ga", 0.3419, 0.1685, 0.5863], ["Ga", 0.4888, 0.4946, 0.5913], ["Ga", 0.6711, 0.8322, 0.5862], ["Ga", 0.4999, 0.9994, 0.579], ["Ga", 0.6665, 0.3342, 0.5875], ["Ga", 0.83, 0.6635, 0.5886], ["Ga", 0.8309, 0.1629, 0.5861], ["N", 0.1666, 0.6683, 0.5732], ["N", 0.331, 0.997, 0.5721], ["N", 0.1719, 0.1674, 0.5733], ["N", 0.3334, 0.5075, 0.5726], ["N", 0.5046, 0.8346, 0.5722], ["N", 0.502, 0.3374, 0.5735], ["N", 0.6603, 0.6587, 0.5745], ["N", 0.8375, 0.0007, 0.5729], ["N", 0.6669, 0.1679, 0.5724], ["N", 0.8367, 0.4992, 0.5742], ["N", 0.9953, 0.8329, 0.5735], ["N", 0.9991, 0.3325, 0.5731], ["Ga", 0.1665, 0.6666, 0.5324], ["Ga", 0.3313, 0.9992, 0.5311], ["Ga", 0.1668, 0.1644, 0.5314], ["Ga", 0.3366, 0.5033, 0.5315], ["Ga", 0.5008, 0.8318, 0.5312], ["Ga", 0.5009, 0.3352, 0.5328], ["Ga", 0.6658, 0.6644, 0.5333], ["Ga", 0.8341, 0.9996, 0.5322], ["Ga", 0.6681, 0.1688, 0.5312], ["Ga", 0.8341, 0.5006, 0.533], ["Ga", 0.9983, 0.8326, 0.5326], ["Ga", 0.9983, 0.3339, 0.5314], ["N", 0.0, 0.5, 0.5187], ["N", 0.1667, 0.8333, 0.5187], ["N", 0.0, 0.0, 0.5187], ["N", 0.1667, 0.3333, 0.5187], ["N", 0.3333, 0.6667, 0.5187], ["N", 0.3333, 0.1667, 0.5187], ["N", 0.5, 0.5, 0.5187], ["N", 0.6667, 0.8333, 0.5187], ["N", 0.5, 0.0, 0.5187], ["N", 0.6667, 0.3333, 0.5187], ["N", 0.8333, 0.6667, 0.5187], ["N", 0.8333, 0.1667, 0.5187], ["Ga", 0.0, 0.5, 0.4778], ["Ga", 0.1667, 0.8333, 0.4778], ["Ga", 0.0, 0.0, 0.4778], ["Ga", 0.1667, 0.3333, 0.4778], ["Ga", 0.3333, 0.6667, 0.4778], ["Ga", 0.3333, 0.1667, 0.4778], ["Ga", 0.5, 0.5, 0.4778], ["Ga", 0.6667, 0.8333, 0.4778], ["Ga", 0.5, 0.0, 0.4778], ["Ga", 0.6667, 0.3333, 0.4778], ["Ga", 0.8333, 0.6667, 0.4778], ["Ga", 0.8333, 0.1667, 0.4778], ["N", 0.1667, 0.6667, 0.4644], ["N", 0.3333, 1.0, 0.4644], ["N", 0.1667, 0.1667, 0.4644], ["N", 0.3333, 0.5, 0.4644], ["N", 0.5, 0.8333, 0.4644], ["N", 0.5, 0.3333, 0.4644], ["N", 0.6667, 0.6667, 0.4644], ["N", 0.8333, 1.0, 0.4644], ["N", 0.6667, 0.1667, 0.4644], ["N", 0.8333, 0.5, 0.4644], ["N", 0.0, 0.8333, 0.4644], ["N", 1.0, 0.3333, 0.4644], ["Ga", 0.1667, 0.6667, 0.4235], ["Ga", 0.3333, 1.0, 0.4235], ["Ga", 0.1667, 0.1667, 0.4235], ["Ga", 0.3333, 0.5, 0.4235], ["Ga", 0.5, 0.8333, 0.4235], ["Ga", 0.5, 0.3333, 0.4235], ["Ga", 0.6667, 0.6667, 0.4235], ["Ga", 0.8333, 1.0, 0.4235], ["Ga", 0.6667, 0.1667, 0.4235], ["Ga", 0.8333, 0.5, 0.4235], ["Ga", 0.0, 0.8333, 0.4235], ["Ga", 1.0, 0.3333, 0.4235], ["N", 0.0, 0.5, 0.4101], ["N", 0.1667, 0.8333, 0.4101], ["N", 0.0, 0.0, 0.4101], ["N", 0.1667, 0.3333, 0.4101], ["N", 0.3333, 0.6667, 0.4101], ["N", 0.3333, 0.1667, 0.4101], ["N", 0.5, 0.5, 0.4101], ["N", 0.6667, 0.8333, 0.4101], ["N", 0.5, 0.0, 0.4101], ["N", 0.6667, 0.3333, 0.4101], ["N", 0.8333, 0.6667, 0.4101], ["N", 0.8333, 0.1667, 0.4101], ["Ga", 0.0, 0.5, 0.3692], ["Ga", 0.1667, 0.8333, 0.3692], ["Ga", 0.0, 0.0, 0.3692], ["Ga", 0.1667, 0.3333, 0.3692], ["Ga", 0.3333, 0.6667, 0.3692], ["Ga", 0.3333, 0.1667, 0.3692], ["Ga", 0.5, 0.5, 0.3692], ["Ga", 0.6667, 0.8333, 0.3692], ["Ga", 0.5, 0.0, 0.3692], ["Ga", 0.6667, 0.3333, 0.3692], ["Ga", 0.8333, 0.6667, 0.3692], ["Ga", 0.8333, 0.1667, 0.3692], ["N", 0.1667, 0.6667, 0.3558], ["N", 0.3333, 1.0, 0.3558], ["N", 0.1667, 0.1667, 0.3558], ["N", 0.3333, 0.5, 0.3558], ["N", 0.5, 0.8333, 0.3558], ["N", 0.5, 0.3333, 0.3558], ["N", 0.6667, 0.6667, 0.3558], ["N", 0.8333, 1.0, 0.3558], ["N", 0.6667, 0.1667, 0.3558], ["N", 0.8333, 0.5, 0.3558], ["N", 0.0, 0.8333, 0.3558], ["N", 1.0, 0.3333, 0.3558], ["H", 0.3333, 1.0, 0.3345], ["H", 0.1667, 0.1667, 0.3345], ["H", 0.3333, 0.5, 0.3345], ["H", 0.5, 0.8333, 0.3345], ["H", 0.6667, 0.6667, 0.3345], ["H", 0.6667, 0.1667, 0.3345], ["H", 0.8333, 0.5, 0.3345], ["H", 0.0, 0.8333, 0.3345], ["H", 1.0, 0.3333, 0.3345], ["Ga", 0.007, 0.503, 0.9997], ["Ga", 0.164, 0.8402, 0.0], ["Ga", 0.9963, 0.0041, 0.0001], ["Ga", 0.1826, 0.3329, 0.0006], ["Ga", 0.333, 0.6722, 0.9997], ["Ga", 0.3369, 0.1906, 0.0005], ["Ga", 0.4869, 0.4877, 0.0005], ["Ga", 0.6669, 0.8255, 1.0], ["Ga", 0.5003, 0.0078, 0.0091], ["Ga", 0.6695, 0.3364, 0.0001], ["Ga", 0.8296, 0.6609, 0.9958], ["Ga", 0.822, 0.1572, 0.0009], ["N", 0.1699, 0.6755, 0.0134], ["N", 0.3331, 0.0121, 0.0122], ["N", 0.1634, 0.1627, 0.0153], ["N", 0.3323, 0.5094, 0.0148], ["N", 0.5016, 0.8384, 0.0127], ["N", 0.5077, 0.3362, 0.0156], ["N", 0.661, 0.656, 0.0122], ["N", 0.8277, 0.9944, 0.0141], ["N", 0.6678, 0.1728, 0.0157], ["N", 0.8384, 0.5014, 0.0126], ["N", 0.9928, 0.8327, 0.0117], ["N", 0.0028, 0.3277, 0.0104], ["Ga", 0.1671, 0.6675, 0.0542], ["Ga", 0.3305, 0.0015, 0.055], ["Ga", 0.1658, 0.1658, 0.0554], ["Ga", 0.3335, 0.5012, 0.0551], ["Ga", 0.5004, 0.8314, 0.055], ["Ga", 0.5015, 0.3338, 0.0554], ["Ga", 0.6666, 0.6643, 0.0535], ["Ga", 0.833, 0.9991, 0.0546], ["Ga", 0.6693, 0.1702, 0.0562], ["Ga", 0.8341, 0.5012, 0.0536], ["Ga", 0.9975, 0.8325, 0.0533], ["Ga", 0.001, 0.3329, 0.0534], ["N", 0.0, 0.5, 0.0676], ["N", 0.1667, 0.8333, 0.0676], ["N", 0.0, 0.0, 0.0676], ["N", 0.1667, 0.3333, 0.0676], ["N", 0.3333, 0.6667, 0.0676], ["N", 0.3333, 0.1667, 0.0676], ["N", 0.5, 0.5, 0.0676], ["N", 0.6667, 0.8333, 0.0676], ["N", 0.5, 0.0, 0.0676], ["N", 0.6667, 0.3333, 0.0676], ["N", 0.8333, 0.6667, 0.0676], ["N", 0.8333, 0.1667, 0.0676], ["Ga", 0.0, 0.5, 0.1085], ["Ga", 0.1667, 0.8333, 0.1085], ["Ga", 0.0, 0.0, 0.1085], ["Ga", 0.1667, 0.3333, 0.1085], ["Ga", 0.3333, 0.6667, 0.1085], ["Ga", 0.3333, 0.1667, 0.1085], ["Ga", 0.5, 0.5, 0.1085], ["Ga", 0.6667, 0.8333, 0.1085], ["Ga", 0.5, 0.0, 0.1085], ["Ga", 0.6667, 0.3333, 0.1085], ["Ga", 0.8333, 0.6667, 0.1085], ["Ga", 0.8333, 0.1667, 0.1085], ["N", 0.1667, 0.6667, 0.1219], ["N", 0.3333, 1.0, 0.1219], ["N", 0.1667, 0.1667, 0.1219], ["N", 0.3333, 0.5, 0.1219], ["N", 0.5, 0.8333, 0.1219], ["N", 0.5, 0.3333, 0.1219], ["N", 0.6667, 0.6667, 0.1219], ["N", 0.8333, 1.0, 0.1219], ["N", 0.6667, 0.1667, 0.1219], ["N", 0.8333, 0.5, 0.1219], ["N", 0.0, 0.8333, 0.1219], ["N", 1.0, 0.3333, 0.1219], ["Ga", 0.1667, 0.6667, 0.1628], ["Ga", 0.3333, 1.0, 0.1628], ["Ga", 0.1667, 0.1667, 0.1628], ["Ga", 0.3333, 0.5, 0.1628], ["Ga", 0.5, 0.8333, 0.1628], ["Ga", 0.5, 0.3333, 0.1628], ["Ga", 0.6667, 0.6667, 0.1628], ["Ga", 0.8333, 1.0, 0.1628], ["Ga", 0.6667, 0.1667, 0.1628], ["Ga", 0.8333, 0.5, 0.1628], ["Ga", 0.0, 0.8333, 0.1628], ["Ga", 1.0, 0.3333, 0.1628], ["N", 0.0, 0.5, 0.1762], ["N", 0.1667, 0.8333, 0.1762], ["N", 0.0, 0.0, 0.1762], ["N", 0.1667, 0.3333, 0.1762], ["N", 0.3333, 0.6667, 0.1762], ["N", 0.3333, 0.1667, 0.1762], ["N", 0.5, 0.5, 0.1762], ["N", 0.6667, 0.8333, 0.1762], ["N", 0.5, 0.0, 0.1762], ["N", 0.6667, 0.3333, 0.1762], ["N", 0.8333, 0.6667, 0.1762], ["N", 0.8333, 0.1667, 0.1762], ["Ga", 0.0, 0.5, 0.2171], ["Ga", 0.1667, 0.8333, 0.2171], ["Ga", 0.0, 0.0, 0.2171], ["Ga", 0.1667, 0.3333, 0.2171], ["Ga", 0.3333, 0.6667, 0.2171], ["Ga", 0.3333, 0.1667, 0.2171], ["Ga", 0.5, 0.5, 0.2171], ["Ga", 0.6667, 0.8333, 0.2171], ["Ga", 0.5, 0.0, 0.2171], ["Ga", 0.6667, 0.3333, 0.2171], ["Ga", 0.8333, 0.6667, 0.2171], ["Ga", 0.8333, 0.1667, 0.2171], ["N", 0.1667, 0.6667, 0.2305], ["N", 0.3333, 1.0, 0.2305], ["N", 0.1667, 0.1667, 0.2305], ["N", 0.3333, 0.5, 0.2305], ["N", 0.5, 0.8333, 0.2305], ["N", 0.5, 0.3333, 0.2305], ["N", 0.6667, 0.6667, 0.2305], ["N", 0.8333, 1.0, 0.2305], ["N", 0.6667, 0.1667, 0.2305], ["N", 0.8333, 0.5, 0.2305], ["N", 0.0, 0.8333, 0.2305], ["N", 1.0, 0.3333, 0.2305], ["H", 0.3333, 1.0, 0.2518], ["H", 0.1667, 0.1667, 0.2518], ["H", 0.3333, 0.5, 0.2518], ["H", 0.5, 0.8333, 0.2518], ["H", 0.6667, 0.6667, 0.2518], ["H", 0.6667, 0.1667, 0.2518], ["H", 0.8333, 0.5, 0.2518], ["H", 0.0, 0.8333, 0.2518], ["H", 1.0, 0.3333, 0.2518], ["N", 0.5114, 0.5349, 0.9171], ["Y", 0.865, 0.6801, 0.7784], ["Y", 0.2799, 0.9173, 0.7577], ["O", 0.7433, 0.9622, 0.9171], ["Y", 0.4967, 0.7556, 0.7668], ["O", 0.3663, 0.1477, 0.6237], ["Y", 0.1911, 0.7137, 0.9361], ["N", 0.2873, 0.9519, 0.6789], ["O", 0.825, 0.1613, 0.6241], ["O", 0.8897, 0.4843, 0.7693], ["N", 0.7578, 0.5567, 0.8207], ["O", 0.6297, 0.0008, 0.7716], ["O", 0.1943, 0.4071, 0.8619], ["Hf", 0.7167, 0.8129, 0.7061], ["Y", 0.8489, 0.4657, 0.9356], ["O", 0.0954, 0.7579, 0.78], ["O", 0.0294, 0.0301, 0.6267], ["N", 0.7816, 0.0152, 0.8238], ["Y", 0.5665, 0.9157, 0.9429], ["N", 0.2445, 0.2029, 0.6697], ["O", 0.6982, 0.4359, 0.903], ["Y", 0.3074, 0.1525, 0.7104], ["N", 0.3285, 0.7578, 0.7384], ["Y", 0.9121, 0.1544, 0.9359], ["O", 0.5296, 0.3541, 0.7661], ["N", 0.4235, 0.4622, 0.6293], ["O", 0.7777, 0.2665, 0.7255], ["O", 0.0572, 0.569, 0.9035], ["Y", 0.5098, 0.3391, 0.6532], ["Y", 0.5688, 0.0096, 0.8159], ["O", 0.1519, 0.8399, 0.6246], ["O", 0.3151, 0.5311, 0.776], ["Y", 0.6975, 0.2806, 0.8727], ["O", 0.5816, 0.0542, 0.8661], ["O", 0.3826, 0.8761, 0.9165], ["O", 0.2819, 0.5621, 0.673], ["O", 0.7941, 0.6197, 0.7319], ["Y", 0.604, 0.5346, 0.8741], ["O", 0.8359, 0.9865, 0.73], ["Hf", 0.0375, 0.3958, 0.8862], ["O", 0.0077, 0.2117, 0.7744], ["O", 0.0099, 0.6575, 0.6824], ["Hf", 0.2061, 0.0249, 0.648], ["O", 0.7042, 0.7616, 0.778], ["O", 0.178, 0.8683, 0.9619], ["O", 0.1168, 0.3324, 0.9198], ["O", 0.501, 0.2946, 0.8595], ["O", 0.6576, 0.3285, 0.9618], ["O", 0.9648, 0.2444, 0.6747], ["Y", 0.5637, 0.4789, 0.7259], ["O", 0.311, 0.361, 0.7267], ["Y", 0.8455, 0.3398, 0.6487], ["Y", 0.9761, 0.8824, 0.8644], ["Y", 0.123, 0.5708, 0.7694], ["N", 0.3436, 0.3438, 0.9722], ["Y", 0.7658, 0.0074, 0.8702], ["O", 0.947, 0.8792, 0.8127], ["Y", 0.5058, 0.6825, 0.6495], ["N", 0.894, 0.3193, 0.854], ["Y", 0.3123, 0.5377, 0.8231], ["O", 0.0739, 0.4542, 0.7288], ["O", 0.8213, 0.643, 0.9573], ["O", 0.5371, 0.6675, 0.7282], ["Y", 0.1415, 0.0089, 0.9357], ["O", 0.3781, 0.0053, 0.7972], ["O", 0.4529, 0.0757, 0.732], ["N", 0.2389, 0.2456, 0.817], ["Y", 0.1948, 0.3503, 0.6521], ["Y", 0.299, 0.553, 0.7173], ["O", 0.6585, 0.2476, 0.8081], ["Y", 0.4544, 0.9328, 0.7014], ["Y", 0.0095, 0.2315, 0.8256], ["Y", 0.1817, 0.7029, 0.6526], ["O", 0.6467, 0.7945, 0.9623], ["O", 0.9788, 0.8535, 0.911], ["Y", 0.2565, 0.2249, 0.8653], ["O", 0.032, 0.5234, 0.962], ["N", 0.6231, 0.8863, 0.6821], ["Y", 0.8384, 0.0031, 0.6502], ["O", 0.665, 0.3201, 0.6255], ["O", 0.476, 0.7656, 0.8148], ["Y", 0.3723, 0.0123, 0.8826], ["N", 0.3334, 0.1504, 0.9118], ["O", 0.5087, 0.3078, 0.6985], ["N", 0.7363, 0.7754, 0.8721], ["O", 0.4975, 0.5322, 0.8353], ["Y", 0.7495, 0.7519, 0.9256], ["O", 0.826, 0.6502, 0.6268], ["O", 0.3445, 0.6783, 0.9603], ["Y", 0.2339, 0.2851, 0.7693], ["Y", 0.686, 0.7502, 0.824], ["Y", 0.9381, 0.2179, 0.7204], ["Y", 0.8926, 0.4992, 0.7172], ["Y", 0.3192, 0.4832, 0.9383], ["O", 0.0313, 0.4981, 0.627], ["Y", 0.5049, 0.336, 0.9325], ["O", 0.878, 0.8547, 0.6786], ["O", 0.0028, 0.1027, 0.8696], ["O", 0.8447, 0.2804, 0.9107], ["Y", 0.5346, 0.3672, 0.8128], ["Y", 0.1799, 0.0064, 0.8088], ["O", 0.6349, 0.6127, 0.68], ["Hf", 0.8347, 0.6559, 0.6667], ["O", 0.6812, 0.8365, 0.6242], ["O", 0.7651, 0.4467, 0.6766], ["N", 0.2048, 0.998, 0.8554], ["O", 0.011, 0.0594, 0.9628], ["Y", 0.8669, 0.4327, 0.8146], ["O", 0.3537, 0.7176, 0.6247], ["O", 0.7441, 0.1038, 0.9654], ["Y", 0.6257, 0.2115, 0.759], ["O", 0.089, 0.4707, 0.8107], ["O", 0.2029, 0.0755, 0.7573], ["Y", 0.8322, 0.9952, 0.777]]}, "structure_after_r2scan": {"lattice_angstrom": [[9.567, 5.524, 0.0], [-9.567, 5.524, 0.0], [0.0, 0.0, 47.856]], "sites_fractional": [["Ga", 0.0048, 0.5004, 0.5881], ["Ga", 0.1609, 0.8297, 0.5863], ["Ga", 0.0033, 0.0006, 0.5884], ["Ga", 0.1721, 0.3355, 0.5798], ["Ga", 0.3346, 0.6729, 0.5872], ["Ga", 0.3421, 0.1672, 0.5867], ["Ga", 0.4879, 0.4915, 0.5911], ["Ga", 0.6705, 0.8303, 0.5862], ["Ga", 0.4994, 0.9982, 0.58], ["Ga", 0.6667, 0.3325, 0.5875], ["Ga", 0.8297, 0.6619, 0.5883], ["Ga", 0.8309, 0.1611, 0.5862], ["N", 0.1662, 0.6666, 0.5729], ["N", 0.3307, 0.9955, 0.5721], ["N", 0.1726, 0.1665, 0.5733], ["N", 0.334, 0.5066, 0.5722], ["N", 0.5045, 0.8341, 0.5722], ["N", 0.5021, 0.3349, 0.5733], ["N", 0.6606, 0.6574, 0.5741], ["N", 0.8376, 0.999, 0.5729], ["N", 0.6667, 0.166, 0.5723], ["N", 0.8368, 0.498, 0.5739], ["N", 0.9952, 0.8318, 0.5734], ["N", 0.0, 0.3307, 0.5731], ["Ga", 0.1664, 0.6664, 0.5325], ["Ga", 0.3315, 0.9992, 0.5314], ["Ga", 0.167, 0.1647, 0.5319], ["Ga", 0.3361, 0.5029, 0.5317], ["Ga", 0.5009, 0.8321, 0.5315], ["Ga", 0.5009, 0.3349, 0.5329], ["Ga", 0.6657, 0.6641, 0.5334], ["Ga", 0.8342, 0.9995, 0.5325], ["Ga", 0.6677, 0.1683, 0.5316], ["Ga", 0.8341, 0.5005, 0.5331], ["Ga", 0.9982, 0.8326, 0.5328], ["Ga", 0.9989, 0.3337, 0.5319], ["N", 0.0, 0.5, 0.5187], ["N", 0.1667, 0.8333, 0.5187], ["N", 0.0, 0.0, 0.5187], ["N", 0.1667, 0.3333, 0.5187], ["N", 0.3333, 0.6667, 0.5187], ["N", 0.3333, 0.1667, 0.5187], ["N", 0.5, 0.5, 0.5187], ["N", 0.6667, 0.8333, 0.5187], ["N", 0.5, 0.0, 0.5187], ["N", 0.6667, 0.3333, 0.5187], ["N", 0.8333, 0.6667, 0.5187], ["N", 0.8333, 0.1667, 0.5187], ["Ga", 0.0, 0.5, 0.4778], ["Ga", 0.1667, 0.8333, 0.4778], ["Ga", 0.0, 0.0, 0.4778], ["Ga", 0.1667, 0.3333, 0.4778], ["Ga", 0.3333, 0.6667, 0.4778], ["Ga", 0.3333, 0.1667, 0.4778], ["Ga", 0.5, 0.5, 0.4778], ["Ga", 0.6667, 0.8333, 0.4778], ["Ga", 0.5, 0.0, 0.4778], ["Ga", 0.6667, 0.3333, 0.4778], ["Ga", 0.8333, 0.6667, 0.4778], ["Ga", 0.8333, 0.1667, 0.4778], ["N", 0.1667, 0.6667, 0.4644], ["N", 0.3333, 1.0, 0.4644], ["N", 0.1667, 0.1667, 0.4644], ["N", 0.3333, 0.5, 0.4644], ["N", 0.5, 0.8333, 0.4644], ["N", 0.5, 0.3333, 0.4644], ["N", 0.6667, 0.6667, 0.4644], ["N", 0.8333, 1.0, 0.4644], ["N", 0.6667, 0.1667, 0.4644], ["N", 0.8333, 0.5, 0.4644], ["N", 0.0, 0.8333, 0.4644], ["N", 1.0, 0.3333, 0.4644], ["Ga", 0.1667, 0.6667, 0.4235], ["Ga", 0.3333, 1.0, 0.4235], ["Ga", 0.1667, 0.1667, 0.4235], ["Ga", 0.3333, 0.5, 0.4235], ["Ga", 0.5, 0.8333, 0.4235], ["Ga", 0.5, 0.3333, 0.4235], ["Ga", 0.6667, 0.6667, 0.4235], ["Ga", 0.8333, 1.0, 0.4235], ["Ga", 0.6667, 0.1667, 0.4235], ["Ga", 0.8333, 0.5, 0.4235], ["Ga", 0.0, 0.8333, 0.4235], ["Ga", 1.0, 0.3333, 0.4235], ["N", 0.0, 0.5, 0.4101], ["N", 0.1667, 0.8333, 0.4101], ["N", 0.0, 0.0, 0.4101], ["N", 0.1667, 0.3333, 0.4101], ["N", 0.3333, 0.6667, 0.4101], ["N", 0.3333, 0.1667, 0.4101], ["N", 0.5, 0.5, 0.4101], ["N", 0.6667, 0.8333, 0.4101], ["N", 0.5, 0.0, 0.4101], ["N", 0.6667, 0.3333, 0.4101], ["N", 0.8333, 0.6667, 0.4101], ["N", 0.8333, 0.1667, 0.4101], ["Ga", 0.0, 0.5, 0.3692], ["Ga", 0.1667, 0.8333, 0.3692], ["Ga", 0.0, 0.0, 0.3692], ["Ga", 0.1667, 0.3333, 0.3692], ["Ga", 0.3333, 0.6667, 0.3692], ["Ga", 0.3333, 0.1667, 0.3692], ["Ga", 0.5, 0.5, 0.3692], ["Ga", 0.6667, 0.8333, 0.3692], ["Ga", 0.5, 0.0, 0.3692], ["Ga", 0.6667, 0.3333, 0.3692], ["Ga", 0.8333, 0.6667, 0.3692], ["Ga", 0.8333, 0.1667, 0.3692], ["N", 0.1667, 0.6667, 0.3558], ["N", 0.3333, 1.0, 0.3558], ["N", 0.1667, 0.1667, 0.3558], ["N", 0.3333, 0.5, 0.3558], ["N", 0.5, 0.8333, 0.3558], ["N", 0.5, 0.3333, 0.3558], ["N", 0.6667, 0.6667, 0.3558], ["N", 0.8333, 1.0, 0.3558], ["N", 0.6667, 0.1667, 0.3558], ["N", 0.8333, 0.5, 0.3558], ["N", 0.0, 0.8333, 0.3558], ["N", 1.0, 0.3333, 0.3558], ["H", 0.3333, 1.0, 0.3345], ["H", 0.1667, 0.1667, 0.3345], ["H", 0.3333, 0.5, 0.3345], ["H", 0.5, 0.8333, 0.3345], ["H", 0.6667, 0.6667, 0.3345], ["H", 0.6667, 0.1667, 0.3345], ["H", 0.8333, 0.5, 0.3345], ["H", 0.0, 0.8333, 0.3345], ["H", 1.0, 0.3333, 0.3345], ["Ga", 0.0062, 0.5021, 0.9991], ["Ga", 0.1636, 0.8396, 0.9995], ["Ga", 0.9955, 0.0036, 0.9998], ["Ga", 0.1814, 0.3313, 0.9999], ["Ga", 0.3322, 0.6712, 0.999], ["Ga", 0.3365, 0.1901, 0.0001], ["Ga", 0.4857, 0.4873, 0.9998], ["Ga", 0.6662, 0.8243, 0.999], ["Ga", 0.5017, 0.0082, 0.0078], ["Ga", 0.669, 0.3363, 0.9998], ["Ga", 0.8289, 0.6601, 0.9955], ["Ga", 0.819, 0.1541, 0.0001], ["N", 0.1695, 0.6748, 0.0131], ["N", 0.3336, 0.0115, 0.0121], ["N", 0.1632, 0.1623, 0.0152], ["N", 0.3313, 0.5084, 0.0145], ["N", 0.501, 0.8375, 0.0124], ["N", 0.507, 0.3363, 0.0154], ["N", 0.6606, 0.6554, 0.0121], ["N", 0.8266, 0.9931, 0.014], ["N", 0.6679, 0.173, 0.0156], ["N", 0.8385, 0.5011, 0.0126], ["N", 0.9928, 0.8326, 0.0117], ["N", 0.0012, 0.326, 0.0101], ["Ga", 0.1671, 0.6675, 0.0538], ["Ga", 0.331, 0.0017, 0.0545], ["Ga", 0.1658, 0.1659, 0.0551], ["Ga", 0.3333, 0.5012, 0.0546], ["Ga", 0.5004, 0.8316, 0.0544], ["Ga", 0.5015, 0.334, 0.055], ["Ga", 0.6665, 0.6641, 0.0531], ["Ga", 0.8327, 0.9988, 0.0542], ["Ga", 0.6689, 0.17, 0.0558], ["Ga", 0.8342, 0.5012, 0.0533], ["Ga", 0.9973, 0.8324, 0.053], ["Ga", 0.0007, 0.3324, 0.0529], ["N", 0.0, 0.5, 0.0676], ["N", 0.1667, 0.8333, 0.0676], ["N", 0.0, 0.0, 0.0676], ["N", 0.1667, 0.3333, 0.0676], ["N", 0.3333, 0.6667, 0.0676], ["N", 0.3333, 0.1667, 0.0676], ["N", 0.5, 0.5, 0.0676], ["N", 0.6667, 0.8333, 0.0676], ["N", 0.5, 0.0, 0.0676], ["N", 0.6667, 0.3333, 0.0676], ["N", 0.8333, 0.6667, 0.0676], ["N", 0.8333, 0.1667, 0.0676], ["Ga", 0.0, 0.5, 0.1085], ["Ga", 0.1667, 0.8333, 0.1085], ["Ga", 0.0, 0.0, 0.1085], ["Ga", 0.1667, 0.3333, 0.1085], ["Ga", 0.3333, 0.6667, 0.1085], ["Ga", 0.3333, 0.1667, 0.1085], ["Ga", 0.5, 0.5, 0.1085], ["Ga", 0.6667, 0.8333, 0.1085], ["Ga", 0.5, 0.0, 0.1085], ["Ga", 0.6667, 0.3333, 0.1085], ["Ga", 0.8333, 0.6667, 0.1085], ["Ga", 0.8333, 0.1667, 0.1085], ["N", 0.1667, 0.6667, 0.1219], ["N", 0.3333, 1.0, 0.1219], ["N", 0.1667, 0.1667, 0.1219], ["N", 0.3333, 0.5, 0.1219], ["N", 0.5, 0.8333, 0.1219], ["N", 0.5, 0.3333, 0.1219], ["N", 0.6667, 0.6667, 0.1219], ["N", 0.8333, 1.0, 0.1219], ["N", 0.6667, 0.1667, 0.1219], ["N", 0.8333, 0.5, 0.1219], ["N", 0.0, 0.8333, 0.1219], ["N", 1.0, 0.3333, 0.1219], ["Ga", 0.1667, 0.6667, 0.1628], ["Ga", 0.3333, 1.0, 0.1628], ["Ga", 0.1667, 0.1667, 0.1628], ["Ga", 0.3333, 0.5, 0.1628], ["Ga", 0.5, 0.8333, 0.1628], ["Ga", 0.5, 0.3333, 0.1628], ["Ga", 0.6667, 0.6667, 0.1628], ["Ga", 0.8333, 1.0, 0.1628], ["Ga", 0.6667, 0.1667, 0.1628], ["Ga", 0.8333, 0.5, 0.1628], ["Ga", 0.0, 0.8333, 0.1628], ["Ga", 1.0, 0.3333, 0.1628], ["N", 0.0, 0.5, 0.1762], ["N", 0.1667, 0.8333, 0.1762], ["N", 0.0, 0.0, 0.1762], ["N", 0.1667, 0.3333, 0.1762], ["N", 0.3333, 0.6667, 0.1762], ["N", 0.3333, 0.1667, 0.1762], ["N", 0.5, 0.5, 0.1762], ["N", 0.6667, 0.8333, 0.1762], ["N", 0.5, 0.0, 0.1762], ["N", 0.6667, 0.3333, 0.1762], ["N", 0.8333, 0.6667, 0.1762], ["N", 0.8333, 0.1667, 0.1762], ["Ga", 0.0, 0.5, 0.2171], ["Ga", 0.1667, 0.8333, 0.2171], ["Ga", 0.0, 0.0, 0.2171], ["Ga", 0.1667, 0.3333, 0.2171], ["Ga", 0.3333, 0.6667, 0.2171], ["Ga", 0.3333, 0.1667, 0.2171], ["Ga", 0.5, 0.5, 0.2171], ["Ga", 0.6667, 0.8333, 0.2171], ["Ga", 0.5, 0.0, 0.2171], ["Ga", 0.6667, 0.3333, 0.2171], ["Ga", 0.8333, 0.6667, 0.2171], ["Ga", 0.8333, 0.1667, 0.2171], ["N", 0.1667, 0.6667, 0.2305], ["N", 0.3333, 1.0, 0.2305], ["N", 0.1667, 0.1667, 0.2305], ["N", 0.3333, 0.5, 0.2305], ["N", 0.5, 0.8333, 0.2305], ["N", 0.5, 0.3333, 0.2305], ["N", 0.6667, 0.6667, 0.2305], ["N", 0.8333, 1.0, 0.2305], ["N", 0.6667, 0.1667, 0.2305], ["N", 0.8333, 0.5, 0.2305], ["N", 0.0, 0.8333, 0.2305], ["N", 1.0, 0.3333, 0.2305], ["H", 0.3333, 1.0, 0.2518], ["H", 0.1667, 0.1667, 0.2518], ["H", 0.3333, 0.5, 0.2518], ["H", 0.5, 0.8333, 0.2518], ["H", 0.6667, 0.6667, 0.2518], ["H", 0.6667, 0.1667, 0.2518], ["H", 0.8333, 0.5, 0.2518], ["H", 0.0, 0.8333, 0.2518], ["H", 1.0, 0.3333, 0.2518], ["N", 0.4985, 0.5262, 0.9163], ["Y", 0.8595, 0.6676, 0.7781], ["Y", 0.2726, 0.9061, 0.7575], ["O", 0.7377, 0.9536, 0.9164], ["Y", 0.4914, 0.7456, 0.7666], ["O", 0.3689, 0.1422, 0.6236], ["Y", 0.187, 0.7129, 0.9352], ["N", 0.2887, 0.9365, 0.6769], ["O", 0.8228, 0.1565, 0.6239], ["O", 0.8792, 0.4681, 0.7684], ["N", 0.7495, 0.5421, 0.8189], ["O", 0.6228, 0.9924, 0.7708], ["O", 0.1896, 0.4011, 0.8617], ["Hf", 0.7128, 0.8046, 0.7055], ["Y", 0.8458, 0.462, 0.9352], ["O", 0.0864, 0.7416, 0.7779], ["O", 0.0311, 0.0313, 0.6265], ["N", 0.7776, 0.0057, 0.8227], ["Y", 0.5581, 0.9029, 0.9417], ["N", 0.2464, 0.1936, 0.67], ["O", 0.6945, 0.4342, 0.9031], ["Y", 0.3072, 0.1478, 0.7113], ["N", 0.3261, 0.7506, 0.7376], ["Y", 0.9024, 0.1455, 0.9352], ["O", 0.5161, 0.3404, 0.7661], ["N", 0.4165, 0.4519, 0.6281], ["O", 0.7717, 0.2545, 0.7242], ["O", 0.0568, 0.5619, 0.9031], ["Y", 0.5148, 0.338, 0.6543], ["Y", 0.562, 0.9985, 0.8156], ["O", 0.1485, 0.8334, 0.6241], ["O", 0.3094, 0.5215, 0.7751], ["Y", 0.6945, 0.2719, 0.874], ["O", 0.5789, 0.0461, 0.8653], ["O", 0.3779, 0.8703, 0.9156], ["O", 0.2818, 0.5561, 0.6728], ["O", 0.7883, 0.6097, 0.7313], ["Y", 0.5942, 0.5247, 0.874], ["O", 0.8288, 0.9786, 0.729], ["Hf", 0.033, 0.3868, 0.8858], ["O", 0.0032, 0.2031, 0.7727], ["O", 0.0027, 0.6418, 0.6811], ["Hf", 0.2095, 0.0186, 0.6481], ["O", 0.7039, 0.7554, 0.7774], ["O", 0.1774, 0.8685, 0.9617], ["O", 0.1085, 0.3167, 0.9193], ["O", 0.4959, 0.2805, 0.8598], ["O", 0.6564, 0.3271, 0.9618], ["O", 0.9642, 0.2356, 0.6743], ["Y", 0.5568, 0.4717, 0.7271], ["O", 0.3041, 0.3514, 0.7262], ["Y", 0.8463, 0.3359, 0.6489], ["Y", 0.9735, 0.8727, 0.8642], ["Y", 0.1138, 0.556, 0.769], ["N", 0.342, 0.3422, 0.9718], ["Y", 0.7598, 0.995, 0.8689], ["O", 0.9457, 0.8602, 0.8148], ["Y", 0.5014, 0.675, 0.6495], ["N", 0.888, 0.3087, 0.8543], ["Y", 0.3076, 0.5288, 0.8225], ["O", 0.0668, 0.4465, 0.7276], ["O", 0.8194, 0.6394, 0.9573], ["O", 0.5327, 0.6605, 0.7275], ["Y", 0.1382, 0.0078, 0.9353], ["O", 0.3696, 0.9907, 0.7972], ["O", 0.4453, 0.0652, 0.7315], ["N", 0.2319, 0.2341, 0.8169], ["Y", 0.1907, 0.3369, 0.6537], ["Y", 0.2935, 0.5454, 0.7174], ["O", 0.6508, 0.2343, 0.8066], ["Y", 0.4528, 0.9231, 0.7018], ["Y", 0.0044, 0.2206, 0.8252], ["Y", 0.1835, 0.7007, 0.6532], ["O", 0.6436, 0.7866, 0.9618], ["O", 0.9775, 0.8473, 0.9113], ["Y", 0.2493, 0.2172, 0.8653], ["O", 0.0315, 0.5204, 0.9616], ["N", 0.6213, 0.8781, 0.681], ["Y", 0.8343, 0.9977, 0.6506], ["O", 0.6666, 0.3174, 0.6251], ["O", 0.472, 0.7545, 0.8141], ["Y", 0.3731, 0.0159, 0.8823], ["N", 0.3319, 0.1484, 0.9124], ["O", 0.5088, 0.3042, 0.6996], ["N", 0.732, 0.7638, 0.8721], ["O", 0.4926, 0.5209, 0.8346], ["Y", 0.7485, 0.7476, 0.9244], ["O", 0.8233, 0.6456, 0.6262], ["O", 0.3424, 0.6782, 0.9596], ["Y", 0.231, 0.2746, 0.7693], ["Y", 0.6849, 0.7376, 0.8234], ["Y", 0.936, 0.2105, 0.7206], ["Y", 0.8839, 0.4875, 0.7168], ["Y", 0.3091, 0.4752, 0.9376], ["O", 0.0287, 0.4926, 0.6264], ["Y", 0.5001, 0.3343, 0.9328], ["O", 0.874, 0.846, 0.6781], ["O", 0.9969, 0.0932, 0.869], ["O", 0.8393, 0.2772, 0.9114], ["Y", 0.527, 0.3519, 0.8129], ["Y", 0.1764, 0.9964, 0.8095], ["O", 0.6297, 0.6022, 0.6788], ["Hf", 0.8311, 0.6483, 0.6662], ["O", 0.6789, 0.8307, 0.6239], ["O", 0.7568, 0.4375, 0.6754], ["N", 0.2025, 0.9922, 0.8559], ["O", 0.007, 0.0574, 0.9627], ["Y", 0.8573, 0.4174, 0.8141], ["O", 0.3531, 0.7144, 0.6242], ["O", 0.7335, 0.092, 0.9654], ["Y", 0.6201, 0.2017, 0.7583], ["O", 0.0813, 0.4564, 0.81], ["O", 0.1978, 0.0659, 0.7569], ["Y", 0.8236, 0.988, 0.7759]]}, "definitions": "The barrier for holes is the channel's valence edge less the insulator's, and that for electrons is the insulator's conduction edge less the channel's. By our own rule, the glass's valence edge passes over one filled level for every 20 anions, which in oxides usually puts it 0.2 to 0.7 eV under the highest, and with nitrogen can put it further. Its conduction edge passes over up to as many empty levels that are spread over fewer than ten atoms.", "run_times": ["r²SCAN and HSE06 on the channel's crystal (4 atoms): 11 s on 16 vCPUs (Intel Xeon).", "melt, quench and vibrations of the glass with PET-MAD, 6 runs (99 atoms): 1,020 to 1,263 s each on 4 vCPUs (Intel Xeon).", "r²SCAN relaxation of the glass in the DFT code, 6 runs (99 atoms): 107 to 675 s each on 16 vCPUs (AMD EPYC, Intel Xeon).", "levels of the glass in the DFT code, once with HSE06 and twice with dielectric-dependent PBE0, 6 runs (99 atoms): 338 to 445 s each on 16 vCPUs (AMD EPYC, Intel Xeon).", "melt and quench of the insulator on the channel with PET-MAD, 10 runs (282 atoms): 803 to 6,969 s each on 16 vCPUs (AMD EPYC, Intel Xeon).", "r²SCAN relaxation of the stack in the DFT code, 10 runs (372 atoms): 495 to 2,104 s each on 16 vCPUs (AMD EPYC, Intel Xeon)."]}